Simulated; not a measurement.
{"formula": "Ag7Sb", "space_group": "Fm-3m", "property": "plasma frequency and Fermi velocity", "method": {"name": "r²SCAN", "program": "The DFT code and BoltzTraP2 26.3.1", "known_error": "In our tests on 28 metals, its plasma frequencies missed the measured ones by 13% in the median and were mostly too high, most of all in the magnets Fe and FeSn, at 1.7 and 2.6 times the measured."}, "notes": ["BoltzTraP2 interpolated the bands from 145 irreducible k-points. The sums over the Fermi surface are at 300 K, without spin–orbit coupling. The plasma frequency is Drude's, unscreened. All electrons are taken to have one mean free path λ, which isn't calculated. Correlations that make electrons heavier are left out."], "values": {"plasma_frequency_eV": 6.01, "rms_fermi_velocity_1e5_m_per_s": 10.8, "resistivity_times_mean_free_path_1e-16_ohm_m2": 15.1}, "structure": {"cell": {"a": 8.369}, "sites": [["Ag", "4a", 0, 0, 0], ["Ag", "24d", 0, 0.25, 0.25], ["Sb", "4b", 0.5, 0.5, 0.5]], "relaxed_in": "r²SCAN", "starting_structure": "a calculated one from the Alexandria database"}, "ground_state": {"method": "r²SCAN", "program": "dft", "energy_above_hull_meV_per_atom": 51, "magnetic_order": "none"}, "notes_on_the_results": {"notes": ["On their own k-mesh, these sums have 0.22 states per eV and atom at the Fermi level."]}, "run_times": {"this_property": ["r²SCAN single point with band energies, 3 runs (8 atoms, 7×7×7 k-mesh): from 9 s (bands at 29 k-points) to 16 s (bands at 145 k-points) on 4 vCPUs (AMD EPYC), summing to 37 s.", "r²SCAN single point with band energies, 2 runs (8 atoms, 7×7×7 k-mesh, bands at 320 k-points): 11 to 17 s each on 16 vCPUs (AMD EPYC).", "BoltzTraP2, band interpolation and Boltzmann transport, 3 runs (8 atoms): from 10 s (5 bands, 29 irreducible k-points) to 10 s (5 bands, 145 irreducible k-points) on 4 vCPUs (AMD EPYC), summing to 30 s.", "Together these used 12 vCPU-minutes."]}}